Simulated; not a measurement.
{"step": "Al(acac)(CH3)2* → Al(acac)(CH3)* + CH3*", "abbreviations": {"acac": "acetylacetonate, C5H7O2"}, "face": "Mo(321)", "about": "Part of a network of reactions for the thermal atomic layer deposition of Mo on itself. The slab was cut from the crystal at rev-vdW-DF2's lattice (a = 3.149 Å), and is 8.2 Å thick, with its lowest 45% of atoms held. It has narrow (110) terraces, between close-packed steps. In rev-vdW-DF2's tests of this slab with Cl, CO and an adatom, a finer k-mesh than the energies' moved an energy of adsorption by up to 0.02 eV (0.9%), a wider cell (where the site was the same) by 0.010 eV (0.5%), and more held layers by 0.007 eV (0.4%), where the percentages are of those energies' mean size.", "method": "Plane-wave PAW DFT in our DFT code. rev-vdW-DF2 made the structures and vibrations, from starts that learned potentials proposed, and r²SCAN+rVV10, optB88-vdW and RPBE are single points on those structures. optB88-vdW is close kin to rev-vdW-DF2, so their agreement shows little, and RPBE has no dispersion, so it binds large fragments too weakly. A star marks what is adsorbed. Each fragment is alone in its cell on a clean face, where a film that grows is crowded and rough. Energies are electronic, with no zero-point energy unless they say so. The slab is Mo99, with its lowest 45 atoms held, in a cell of 1.67 nm² by 27.5 Å, with a dipole correction. Its k-mesh is 2×2 shifted for structures and 2×2 shifted for energies, which are extrapolated from a Gaussian smearing of 0.2 eV. Each energy had a search for lower electronic states. rev-vdW-DF2's also tested for a magnet, and the other methods have spin only where it found one. Wavenumbers are with the slab held still, so by the reduced mass the stretch of a bond to one of its atoms is too low, by up to about half where that atom is much the lighter. Reactants and products are each at their lowest found, and apart, from runs that aren't among those timed here. Free molecules and solids were relaxed in rev-vdW-DF2 too, in cells and meshes of their own, and each method has one cutoff for them and the slab. Atoms count as bonded within 1.22 times the sum of their covalent radii plus 0.1 Å, and hollows of different stacking aren't told apart.", "search": "The learned potential PET-MAD began 18 scans and 40 guesses with the bonds half made, and refined the lowest, which it also tried at 24 other places. Another learned potential climbed from 32 copies of the lowest tops. A second search began from a low pose of Al(acac)(CH3)2* that DFT had relaxed. DFT tried 5 of the lowest paths, and a lower one may exist. Moves between sites and conformers are taken to be faster than the step. One calculator jumped between all these structures, which is the likely cause of any warning on its trajectory's energy.", "known_errors": ["Against 15 barriers of small molecules on Ru, Rh, Ir and NiAl, derived from measurements (three are those of functionals that match molecular beams, one of them RPBE), the mean absolute error was 0.41 eV (46% of the mean size) in rev-vdW-DF2, 0.50 (55%) in r²SCAN+rVV10, 0.35 (39%) in optB88-vdW and 0.16 (18%) in RPBE. On average rev-vdW-DF2 put the 7 from the gas 0.56 eV (77%) too low, the 5 splittings on the surface 0.29 eV (31%) too low and the 3 recombinations 0.28 eV (22%) too high. In rev-vdW-DF2, 29 differences between them of over 0.2 eV (0.87 on average) were 58% off, and 86% had the right sign. So rev-vdW-DF2 missed our pass mark (0.2 eV and 25%, with differences under 50% off and 85% right in sign). RPBE met it. Trends between faces are barely tested. No measured case had a halogen, a precursor or a large ligand, or was on Mo or a silicide.", "In all 26 whole reactions that were checked against tabulated enthalpies (of metal halides, carbonyls and RuO₄), all four methods put the way from the gaseous precursor to the film too far uphill, by a mean 1.6 to 1.9 eV a molecule (47% to 57% of the mean size). Their spread doesn't show this error, and how it's shared among the steps is unknown.", "A random 162 steps were searched again on PET-MAD alone, about three times as hard and from another seed. In rev-vdW-DF2 its top was over 0.1 eV lower (about 14% of a typical barrier) in 24, and that much higher in 11. Only 10 of the lower ones were converged saddles that lead to the products, and those were at most 0.5 eV lower.", "As a test of the program alone, VASP made r²SCAN+rVV10 single points on the same structures for 1099 steps of smaller fragments without spin. Its barriers differed from our DFT code's by a mean 0.004 eV (0.6% of their mean size), and by at most 0.03."], "outcome": "The top is a saddle that was converged on DFT's forces, with a negative curvature along its mode. DFT relaxations from its two sides gave the structures before and after it. Those could stop at 0.05 eV/Å, so either may be a shelf and no true minimum.", "top_above_the_reactants_eV": {"rev-vdW-DF2": 0.16, "r²SCAN+rVV10": 0.2, "optB88-vdW": 0.17, "RPBE": 0.09, "range": "0.11 eV, 71% of their mean size (0.04 eV without RPBE)"}, "top_above_the_free_molecule_eV": {"rev-vdW-DF2": -3.43, "r²SCAN+rVV10": -3.92, "optB88-vdW": -3.3, "RPBE": -1.36, "range": "2.56 eV, 85% of their mean size (0.62 eV without RPBE)", "signs": "agree"}, "reaction_energy_eV": {"rev-vdW-DF2": -0.45, "r²SCAN+rVV10": -0.49, "optB88-vdW": -0.47, "RPBE": -0.46, "range": "0.04 eV, 9% of their mean size (0.04 eV without RPBE)", "signs": "agree"}, "rates": {"about": "By transition-state theory, at kT/h over the highest in free energy of the top and the two sides, with no tunnelling, diffusion or count of equivalent paths. Where two fragments meet, a constant is per site, and is to be multiplied by both coverages. The adsorbate's atoms vibrate harmonically on a rigid slab, with imaginary modes and those under 50 cm⁻¹ raised to that, which understates the entropy of what is loosely bound.", "°C": [200, 300, 400], "forward": {"rev-vdW-DF2_zero_point_change_to_the_top_eV": -0.05, "rev-vdW-DF2_prefactor_over_the_top_at_300_°C_per_s": "2.9e+13", "log10_rate_constant_per_s": {"rev-vdW-DF2": [12.2, 12.5, 12.7], "r²SCAN+rVV10": [11.8, 12.2, 12.4], "optB88-vdW": [12.2, 12.4, 12.6], "RPBE": [12.9, 13.1, 13.1], "range": [1.1, 0.9, 0.7], "range_without_RPBE": [0.4, 0.3, 0.3]}}, "backward": {"rev-vdW-DF2_zero_point_change_to_the_top_eV": -0.02, "rev-vdW-DF2_prefactor_over_the_top_at_300_°C_per_s": "2.6e+13", "log10_rate_constant_per_s": {"rev-vdW-DF2": [7.0, 8.2, 9.0], "r²SCAN+rVV10": [6.2, 7.5, 8.5], "optB88-vdW": [6.8, 8.0, 8.9], "RPBE": [7.7, 8.7, 9.4], "range": [1.5, 1.2, 0.9], "range_without_RPBE": [0.8, 0.7, 0.5]}}, "from_the_gas": {"about": "Of an ideal gas that is trapped at every collision, and then either leaves or takes this step, on 15 sites a nm².", "collisions_per_site_and_s_at_10_Pa": [6500.0, 5900.0, 5400.0], "log10_chance_per_collision": {"rev-vdW-DF2": [0.0, 0.0, 0.0], "r²SCAN+rVV10": [0.0, 0.0, 0.0], "optB88-vdW": [0.0, 0.0, 0.0], "RPBE": [0.0, 0.0, 0.0], "range": [0.0, 0.0, 0.0], "range_without_RPBE": [0.0, 0.0, 0.0]}}}, "in_rev-vdW-DF2": {"apart": {"Al(acac)(CH3)2*": "Al to 3 Mo; C to 1 Mo (×3); O to 2 Mo; C to 2 Mo; O to 1 Mo", "Al(acac)(CH3)*": "Al to 4 Mo; C to 1 Mo (×2); C to 2 Mo; O to 1 Mo", "CH3*": "C to 2 Mo"}, "along_the_path": {"before": {"eV_against_the_top_on_the_structures_mesh": -0.16, "parting_Al1–C6_Å": 2.2, "bonded": "Al to 3 Mo; C to 1 Mo (×3); O to 2 Mo; C to 2 Mo; O to 1 Mo"}, "top": {"eV_against_the_top_on_the_structures_mesh": 0.0, "parting_Al1–C6_Å": 2.73, "bonded": "Al to 5 Mo; C to 1 Mo (×3); O to 2 Mo; C to 2 Mo; O to 1 Mo"}, "after": {"eV_against_the_top_on_the_structures_mesh": -0.62, "parting_Al1–C6_Å": 3.94, "bonded": "Al to 5 Mo; C to 2 Mo; H to 1 Mo; C to 1 Mo (×3); O to 2 Mo; O to 1 Mo"}}, "at_the_top": {"bonds_to_the_slab_Å": {"Al1–Mo(s)": [2.72, 2.78, 2.84, 3.21, 3.24], "C6–Mo(s)": [2.21], "C14–Mo(s)": [2.34], "O15–Mo(s)": [2.13, 2.2], "C16–Mo(s)": [2.41], "C18–Mo(s)": [2.44, 2.5], "O23–Mo(s)": [2.06]}, "own_bonds_Å": {"Al1–C2": 1.98, "C10–C14": 1.49, "C14–O15": 1.37, "C14–C16": 1.4, "C16–C18": 1.45, "C18–C19": 1.51, "Al1–O23": 2.06, "C18–O23": 1.41}, "bader_charge_e": -1.1, "bader_charges_e": {"Al1": 1.58, "C2": -0.7, "C6": -0.47, "C10": 0.03, "C14": 0.44, "O15": -1.12, "C16": -0.11, "C18": 0.28, "C19": 0.02, "O23": -1.2}, "work_function_eV": {"clean": 4.46, "with_it": 4.1}, "d_band_centre_of_the_bonded_atoms_when_clean_eV": -0.18, "largest_move_of_a_slab_atom_Å": 0.16, "wavenumbers_cm-1": "177i 62 69 83 92 111 126 136 140 146 155 177 181 188 225 234 245 312 322 338 379 382 402 476 479 502 531 547 580 606 648 654 782 833 874 940 982 998 1005 1071 1150 1164 1177 1239 1270 1330 1340 1356 1370 1388 1394 1400 1408 1418 1420 1481 2819 2890 2899 2902 2911 2942 2955 2976 2993 2994 3030 3038 3065", "structure_Å": "Al1 0.00 0.00 1.22; C2 -0.39 1.19 2.75; H3 -0.20 0.69 3.71; H4 -1.45 1.50 2.73; H5 0.22 2.11 2.70; C6 2.45 -0.65 2.23; H7 3.27 0.09 2.37; H8 2.82 -1.64 2.55; H9 1.69 -0.35 2.96; C10 -2.56 -6.24 2.85; H11 -1.52 -6.51 3.09; H12 -3.16 -6.31 3.78; H13 -2.97 -6.98 2.14; C14 -2.65 -4.86 2.31; O15 -3.84 -4.45 1.77; C16 -1.64 -3.90 2.42; H17 -0.66 -4.24 2.76; C18 -1.75 -2.52 1.98; C19 -2.90 -1.63 2.39; H20 -3.86 -2.16 2.34; H21 -2.74 -1.30 3.43; H22 -2.96 -0.74 1.74; O23 -0.51 -1.84 1.99; Mo(s) -0.28 -0.46 -1.45; Mo(s) -2.30 1.18 -0.73; Mo(s) 0.04 2.55 -0.74; Mo(s) -0.10 -2.54 0.09; Mo(s) 2.31 -1.21 0.10; Mo(s) -2.43 -3.97 0.15; Mo(s) -4.88 -5.29 0.11"}}, "notes": ["Whatever has over nine atoms other than H is in a wider cell than the rest. Each energy is taken against its own cell's clean slab.", "No barrier was sought between the gas and its adsorbed state."], "run_times": ["a search for a fragment's poses with the learned potential PET-MAD (122 atoms): 1,192 s on 16 vCPUs (Intel Xeon).", "a search for a step's saddles with the learned potential PET-MAD, 2 runs (122 atoms): 1,957 to 3,235 s each on 16 vCPUs (Intel Xeon).", "rev-vdW-DF2 search for a saddle and its ends in our DFT code, with the learned potential PET-MAD choosing the steps, 2 runs (122 atoms): 1,475 to 4,648 s each on 16 vCPUs (AMD EPYC).", "rev-vdW-DF2 relaxation of a slab in our DFT code (99 atoms): 82 s on 16 vCPUs (AMD EPYC).", "rev-vdW-DF2 single point on a slab in our DFT code, with a search for lower electronic states, 3 runs (99 to 122 atoms): 55 to 963 s each on 16 vCPUs (AMD EPYC, Intel Xeon).", "r²SCAN+rVV10 single point on a slab in our DFT code, with a search for lower electronic states, 2 runs (99 to 122 atoms): 239 to 351 s each on 16 vCPUs (AMD EPYC).", "optB88-vdW single point on a slab in our DFT code, with a search for lower electronic states, 2 runs (99 to 122 atoms): 105 to 109 s each on 16 vCPUs (AMD EPYC).", "RPBE single point on a slab in our DFT code, with a search for lower electronic states, 2 runs (99 to 122 atoms): 40 to 198 s each on 16 vCPUs (AMD EPYC, Intel Xeon).", "searches for saddles and their ends with a learned potential, and not DFT (122 atoms): 14 s on one shared H100.", "rev-vdW-DF2 force constants of an adsorbate by finite differences in our DFT code, 4 runs (122 atoms): 1,316 to 2,806 s each on 16 vCPUs (AMD EPYC, Intel Xeon)."]}